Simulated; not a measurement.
{"film": "amorphous Zr₂Al₂O₇", "guest": "Fe", "charge": "+2", "method": "Plane-wave PAW DFT in our DFT code, at Γ, in fixed periodic cells with one added atom of the guest. Many starts were proposed by a learned potential, and r²SCAN found every structure here, with a cutoff of 330 eV, coarse grids and a held total spin. Energies are single points at those structures, with a free spin and the program's search for lower electronic states, in r²SCAN, r²SCAN+rVV10 and PBEsol at 570 eV, and in HSE06 and DD-PBE0 at 510 eV. (The cutoffs are smooth, and the program's warnings quote their upper ends, 10% higher.) Another method may prefer another site, spin or path than r²SCAN's. DD-PBE0 is PBE0 with 1/ε∞ of exact exchange, here 0.26. A full shell with a wide gap was tested for a magnetic state only in r²SCAN. There is no spin–orbit coupling, and no thermal or zero-point term. A cell's highest filled and lowest empty Kohn–Sham levels are given where they lie at the guest, shifted for its images, which can put them outside the gap.", "cells": "The film is modelled by 6 periodic cells, with no surface, which were chosen from 8 for a low energy and a wide gap. First the learned potential PET-MAD-S 1.6 quenched them from the melt at a median rate of about 60 K/ps, with springs to keep hot anions from pairing. r²SCAN, in an earlier build of our DFT code, then aged each by keeping whichever of over 100 local disturbances lowered it, and r²SCAN+rVV10 relaxed it to zero stress. This record uses 2 of them.", "check_against_measurements": "This film and charge haven't been checked. In the method's main check, which it missed, singly charged ions' barriers in SiO₂ and As₂Se₃ were about a quarter too low. Six looser comparisons were from 56% too low to 31% too high, and four disputed or doubtful measurements were missed by factors of 2 to 9.", "known_errors": "Cells' barriers scatter by a median 21% of their mean. A missed chain leaves a barrier too high, and a missed site too low. Searched twice as hard from another seed, 11 barriers under 2.8 eV moved by a mean of 7% (37% at worst). Higher ones are usually too high: 11 moved by a mean of 12% (39% at worst), mostly downwards. The RPA, at r²SCAN's structures, differed from 113 full shells' barriers by a mean of 4%, and VASP's r²SCAN from 14 barriers by 1%. In cells four times as large, 9 barriers at charge +1 moved by a mean of 1.4%, and 3 other saddles weren't found again. Real films have rarer and deeper traps, and other defects, than a few small cells do.", "film_alone": {"atoms_in_a_cell": {"Al": 20, "O": 70, "Zr": 20}, "density_g_per_cm3": 4.74, "r²SCAN_permittivity_at_Γ_as_a_median_of_three_cells": {"static": 15.85, "optical": 3.91}, "gap_at_Γ_eV": {"r²SCAN": 4.27, "r²SCAN+rVV10": 4.26, "PBEsol": 3.74, "HSE06": 5.4, "DD-PBE0": 6.26}}, "definitions": "A cell's barrier is the highest top on the lowest chain of hops found that takes the guest from its lowest site to a site at least 10 Å away, and counts from the lowest site. The search, in r²SCAN, pulled the guest from the low sites in many directions, ran elastic bands between some of them, converged the saddles that mattered, and relaxed to both sides of each. The other methods were run only at the first site and r²SCAN's one or two highest tops, so they can miss their own highest. It's that atom's own barrier, with no field and no other defect. The charge is the whole cell's, and the barrier has no correction for its images. The film's strain energy is that of its atoms as they stand, with the guest taken away, over the untouched film. Its lasting change compares the last site with the first, each emptied and relaxed. Two of the film's atoms count as bonded up to 0.33 Å over their covalent radii's sum, unless both are Si, Ge, B or P and they share two or more N, O or C neighbours. A bond is listed as broken or made only if their distance also changes by over 0.5 Å, and a metal's contacts with metals, Si or Ge aren't listed.", "this_charge's_mean_energy_over_the_stablest_at_mid-gap_eV": {"r²SCAN": 0.0, "HSE06": 0.0}, "mean_barrier_eV": {"r²SCAN": 2.48, "r²SCAN+rVV10": 2.53, "PBEsol": 2.17, "HSE06": 2.53, "DD-PBE0": 2.56}, "methods_spread_percent_of_r²SCAN's": 16, "methods_agree_on_the_cells'_order": false, "rates": {"about": "log₁₀ of the rate a second of such a move, from each method's mean barrier, with an assumed prefactor of 10¹³ a second, no field, and the film and the charge unchanged. An error of 0.2 eV is 1.5 powers of ten at 400 °C.", "100 °C": {"r²SCAN": -20.5, "r²SCAN+rVV10": -21.2, "PBEsol": -16.3, "HSE06": -21.2, "DD-PBE0": -21.6, "r²SCAN's_slowest_and_fastest_cells": [-21.7, -19.5]}, "400 °C": {"r²SCAN": -5.6, "r²SCAN+rVV10": -5.9, "PBEsol": -3.2, "HSE06": -5.9, "DD-PBE0": -6.2, "r²SCAN's_slowest_and_fastest_cells": [-6.2, -5.0]}}, "by_cell": {"cell 1": {"search": "3 paths that a learned potential proposed, 205 pulls and 22 bands met 89 sites and 23 converged saddles, in 7,670 force calls, of which the last 4,148 gained little or nothing.", "barrier_eV": {"r²SCAN": 2.57, "r²SCAN+rVV10": 2.6, "PBEsol": 2.12, "HSE06": 2.58, "DD-PBE0": 2.61}, "r²SCAN": {"lowest_site": {"film's_bonds_changed": {"broken": {"Zr–O": 3}, "made": {"Al–O": 1, "Zr–O": 2}}, "neighbours_Å": "O 1.96, O 1.98, O 2.01, O 2.09, O 2.24, O 2.32, Zr 2.73", "guest's_Bader_charge_e": 1.39, "cell's_moment_μB": 4.0, "guest's_Hirshfeld_moment_μB": 3.52, "highest_filled_level": {"over_the_film's_valence_edge_eV": 1.29, "share_on_the_guest": 0.73}, "lowest_empty_level": {"over_the_film's_valence_edge_eV": 2.98, "share_on_the_guest": 0.75}, "film's_strain_energy_eV": 2.09, "atoms_within_3.6_Å_of_the_guest_xyz": "O 1.58 -1.06 -0.44; O -0.11 -0.24 1.96; O 0.13 1.01 -1.73; O -1.48 1.46 0.25; O -0.65 -1.41 -1.61; O 1.18 1.93 0.49; Zr 2.28 1.06 -1.09; Al -2.79 0.08 0.07; Al -1.12 0.04 -2.75; Zr -0.28 2.94 -1.05; Zr -1.27 1.74 2.31; O -2.62 -1.77 0.23; Zr -1.58 -1.87 2.08; O -2.61 0.00 1.95; Al 1.26 -0.86 2.89; Zr 1.31 -1.98 -2.35; O -2.86 0.15 -1.78; O 2.48 0.44 2.57"}, "highest_top": {"distance_from_the_lowest_site_Å": 4.3, "film's_bonds_changed_since_then": {"broken": {"Al–O": 1, "Zr–O": 5}, "made": {"Al–O": 1, "Zr–O": 5}}, "neighbours_Å": "O 1.83, O 1.89, O 2.05, O 2.21, Zr 2.57, Zr 2.61", "guest's_Bader_charge_e": 1.31, "cell's_moment_μB": 4.0, "guest's_Hirshfeld_moment_μB": 3.42, "highest_filled_level": {"over_the_film's_valence_edge_eV": 0.78, "share_on_the_guest": 0.67}, "lowest_empty_level": {"over_the_film's_valence_edge_eV": 2.57, "share_on_the_guest": 0.66}, "film's_strain_energy_eV": 4.57, "atoms_within_3.6_Å_of_the_guest_xyz": "O -0.63 -1.32 1.10; O 1.01 0.79 -1.38; O -1.56 -0.24 -1.30; O -0.21 1.10 1.91; Zr -0.88 -2.22 -0.93; Zr 1.22 2.21 0.67; O 1.25 -2.22 -0.79; O -0.63 2.57 -0.39; Al -1.10 -0.35 2.67; Zr -0.76 1.72 -2.30; O 2.99 1.00 0.16; O -3.09 -0.01 1.06; Al 2.78 0.75 -1.55; O 2.67 -1.59 1.66; O -0.09 -1.91 -3.00"}, "hops": [{"top_eV": 1.77, "neighbours_at_the_top_Å": "O 1.85, O 1.92, O 2.03, O 2.39, O 2.45", "next_site_eV": 1.37, "neighbours_there_Å": "O 1.92, O 1.95, O 2.04, O 2.04, O 2.16", "guest_moves_Å": 3.0, "film's_largest_move_Å": 1.0, "lesser_sites_passed": 3}, {"top_eV": 2.57, "neighbours_at_the_top_Å": "O 1.83, O 1.89, O 2.05, O 2.21, Zr 2.57, Zr 2.61", "next_site_eV": 1.57, "neighbours_there_Å": "O 1.86, O 1.90, O 2.02, O 2.17, O 2.24", "guest_moves_Å": 3.5, "film's_largest_move_Å": 0.5, "lesser_sites_passed": 1}, {"top_eV": 1.82, "neighbours_at_the_top_Å": "O 1.88, O 1.97, O 2.00, O 2.06, O 2.40, O 2.54", "next_site_eV": 1.61, "neighbours_there_Å": "O 1.88, O 1.93, O 2.06, O 2.07, O 2.39, O 2.55", "guest_moves_Å": 0.8, "film's_largest_move_Å": 1.2, "lesser_sites_passed": 1}, {"top_eV": 1.87, "neighbours_at_the_top_Å": "O 1.90, O 1.91, O 1.95, O 2.17, O 2.19", "next_site_eV": 0.37, "neighbours_there_Å": "O 1.89, O 1.94, O 2.05, O 2.16, O 2.18", "guest_moves_Å": 1.4, "film's_largest_move_Å": 1.3}, {"top_eV": 1.23, "neighbours_at_the_top_Å": "O 1.86, O 1.92, O 2.03, O 2.23", "next_site_eV": 0.27, "neighbours_there_Å": "O 1.89, O 1.94, O 2.12, O 2.12, O 2.26", "guest_moves_Å": 0.1, "film's_largest_move_Å": 0.9, "lesser_sites_passed": 2}, {"top_eV": 2.03, "neighbours_at_the_top_Å": "O 1.90, O 2.06, O 2.09, O 2.21, O 2.23", "next_site_eV": 1.39, "neighbours_there_Å": "O 1.87, O 2.03, O 2.05, O 2.06, O 2.17", "guest_moves_Å": 3.1, "film's_largest_move_Å": 0.8, "lesser_sites_passed": 3}], "film's_bonds_changed_at_the_end": {"broken": {"Al–O": 4, "Zr–O": 9}, "made": {"Al–O": 8, "Zr–O": 9}}, "lasting_change_in_the_film_eV": 0.71}}, "cell 2": {"search": "4 paths that a learned potential proposed, 256 pulls and 13 bands met 122 sites and 33 converged saddles, in 9,921 force calls, of which the last 3,630 gained little or nothing.", "barrier_eV": {"r²SCAN": 2.4, "r²SCAN+rVV10": 2.46, "PBEsol": 2.23, "HSE06": 2.48, "DD-PBE0": 2.51}, "r²SCAN": {"lowest_site": {"film's_bonds_changed": {"broken": {"Zr–O": 3}, "made": {"Al–O": 1, "Zr–O": 3}}, "neighbours_Å": "O 1.95, O 2.00, O 2.14, O 2.23, O 2.23", "guest's_Bader_charge_e": 1.44, "cell's_moment_μB": 4.0, "guest's_Hirshfeld_moment_μB": 3.6, "highest_filled_level": {"over_the_film's_valence_edge_eV": 1.52, "share_on_the_guest": 0.78}, "lowest_empty_level": {"over_the_film's_valence_edge_eV": 3.18, "share_on_the_guest": 0.81}, "film's_strain_energy_eV": 2.62, "atoms_within_3.6_Å_of_the_guest_xyz": "O -1.65 -1.02 0.19; O 0.65 1.84 -0.44; O 1.36 -1.56 0.53; O -0.06 0.30 -2.21; O -0.68 1.17 1.78; Zr 1.32 -2.11 -1.53; Al -0.08 2.72 1.16; O -2.56 1.25 -1.10; Al -3.08 0.06 0.09; Al 1.60 1.01 -2.52; O 2.54 -0.44 -1.83; Zr -0.99 2.37 -1.87; O -0.51 -2.12 -2.45; O -0.17 -1.23 3.16; Al 2.96 -1.27 1.36; O 3.21 1.26 0.63; Zr -1.77 0.14 3.04"}, "highest_top": {"distance_from_the_lowest_site_Å": 1.5, "film's_bonds_changed_since_then": {"broken": {"Al–O": 3, "Zr–O": 3}, "made": {"Al–O": 2, "Zr–O": 4}}, "neighbours_Å": "O 1.88, O 1.88, O 1.94, O 1.98, Zr 2.71", "guest's_Bader_charge_e": 1.32, "cell's_moment_μB": 4.0, "guest's_Hirshfeld_moment_μB": 3.43, "highest_filled_level": {"over_the_film's_valence_edge_eV": 0.91, "share_on_the_guest": 0.62}, "lowest_empty_level": {"over_the_film's_valence_edge_eV": 2.57, "share_on_the_guest": 0.69}, "film's_strain_energy_eV": 3.91, "atoms_within_3.6_Å_of_the_guest_xyz": "O -1.17 0.62 -1.33; O 0.55 0.59 1.70; O -0.47 -1.87 -0.13; O 1.64 0.89 -0.67; Al 1.25 2.04 0.87; Al -2.20 -1.40 0.27; O -2.10 -0.24 1.55; Zr 1.76 -1.66 -1.22; Zr 0.34 1.80 -2.25; O 0.26 2.92 -0.41; O 1.22 -0.24 -2.76; Zr -0.53 -0.58 2.98; O 2.60 -2.42 0.47"}, "hops": [{"top_eV": 2.4, "neighbours_at_the_top_Å": "O 1.88, O 1.88, O 1.94, O 1.98, Zr 2.71", "next_site_eV": 0.93, "neighbours_there_Å": "O 1.93, O 2.04, O 2.05, O 2.15, O 2.15", "guest_moves_Å": 3.4, "film's_largest_move_Å": 1.9, "lesser_sites_passed": 2}, {"top_eV": 2.02, "neighbours_at_the_top_Å": "O 1.95, O 1.99, O 2.01, O 2.35, O 2.48", "next_site_eV": 1.25, "neighbours_there_Å": "O 1.92, O 1.97, O 2.01, O 2.03, O 2.48", "guest_moves_Å": 3.1, "film's_largest_move_Å": 0.9, "lesser_sites_passed": 2}, {"top_eV": 2.27, "neighbours_at_the_top_Å": "O 1.82, O 1.87, O 1.94, O 2.41", "next_site_eV": 0.92, "neighbours_there_Å": "O 1.98, O 1.99, O 2.05, O 2.06, O 2.06", "guest_moves_Å": 5.2, "film's_largest_move_Å": 0.4, "lesser_sites_passed": 6}, {"top_eV": 2.27, "neighbours_at_the_top_Å": "O 1.94, O 1.99, O 2.05, O 2.17, O 2.52, Zr 2.64, Al 2.83", "next_site_eV": 1.78, "neighbours_there_Å": "O 1.94, O 1.96, O 1.98, O 2.14, Al 2.84", "guest_moves_Å": 2.1, "film's_largest_move_Å": 1.3, "lesser_sites_passed": 1}, {"top_eV": 2.16, "neighbours_at_the_top_Å": "O 1.95, O 1.99, O 2.10, O 2.24, O 2.37, O 2.46, Al 2.73", "next_site_eV": 1.29, "neighbours_there_Å": "O 1.92, O 2.04, O 2.05, O 2.14, O 2.19", "guest_moves_Å": 1.2, "film's_largest_move_Å": 1.2}, {"top_eV": 2.4, "neighbours_at_the_top_Å": "O 1.95, O 1.99, O 2.01, O 2.03, O 2.12", "next_site_eV": 1.79, "neighbours_there_Å": "O 1.98, O 1.99, O 2.03, O 2.05, O 2.08", "guest_moves_Å": 1.8, "film's_largest_move_Å": 1.5, "lesser_sites_passed": 1}], "film's_bonds_changed_at_the_end": {"broken": {"Al–O": 6, "Zr–O": 8}, "made": {"Al–O": 5, "Zr–O": 5}}, "lasting_change_in_the_film_eV": 0.57}}}, "doubts": ["Some of these results are doubtful; see the notes after them."], "notes_on_the_results": {"doubts": ["In cell 1 the guest leaves the film damaged, so a lower way probably exists, which may be a collective one.", "In cell 2 the guest leaves the film damaged, so a lower way probably exists, which may be a collective one."]}, "run_times": ["further relaxations at one charge, in r²SCAN at the searches' cutoff, in our DFT code, 2 runs (111 atoms): 151 to 160 s each on one H100.", "a stretch of the search for hops, in r²SCAN at the searches' cutoff, in our DFT code, 4 runs (111 atoms): 874 to 1,805 s each on one H100.", "searches for saddles and their ends with a learned potential, and not DFT, 4 runs (111 atoms): 465 to 689 s each on one shared H100.", "saddles from proposed paths, in r²SCAN at the searches' cutoff, in our DFT code, 2 runs (111 atoms): 123 to 181 s each on one H100.", "bands that could complete a lower chain, in r²SCAN at the searches' cutoff, in our DFT code (111 atoms): 105 s on one H100.", "single points in r²SCAN, with the search for lower states, in our DFT code, 8 runs (110 to 111 atoms): 146 to 1,159 s each on 8 vCPUs (AMD EPYC 9755).", "single points in r²SCAN, then r²SCAN+rVV10, then PBEsol, with the search for lower states, in our DFT code, 5 runs (111 atoms): 321 to 500 s each on 8 vCPUs (AMD EPYC 9755).", "single points in HSE06, then DD-PBE0, with the search for lower states, in our DFT code, 5 runs (111 atoms): 35 to 42 s each on one H100.", "relaxations of the film with the guest taken out, in r²SCAN at the searches' cutoff, in our DFT code, 2 runs (110 atoms): 165 to 206 s each on 4 vCPUs (AMD EPYC 9755)."]}